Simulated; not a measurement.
{"material": "amorphous SiO₂/largely crystalline HfO₂ with an oxide layer of 50% Ga and 50% V", "family": "dipole layers between amorphous silica and largely crystalline hafnia", "design": {"dopant": "V", "codopant": "Ga", "share": 50}, "added_cations_1e14_per_cm2": {"Ga": 3.63, "V": 3.63}, "method": "Learned potentials made this structure. NEP89 quenched the two films, and PET-MAD relaxed them, and then, with every mass set to 25 u, melted the middle of the stack at 5000 K, held it at 3200 K for 4.5 ps, cooled it to 1400 K in 9 ps and then to 100 K, and relaxed it. r²SCAN at 500 eV (PAW, Γ point, dipole correction) then relaxed it for up to 12 steps, towards 0.12 eV/Å. Atoms tagged 0 stayed where the potentials put them, and those tagged 2 moved as one body. The undoped stacks' and crystalline oxides' values were calculated beforehand in the DFT code, with the same PAW files. A threshold shift is the vacuum step of a blank, which is the same stack with a layer of HfO₂, less this stack's.", "check_against_measurements": "This method missed its check: for six elements, differences between mean shifts were 0.32 V off, where 0.25 was allowed and predicting no change gives 0.44. That supports a large change's direction, and not its size. The other quantities are unchecked. No measured shift was compared for Ga. No measured shift was compared for V.", "limits": "There is no silicon channel, gate metal or fixed charge, and the layer was put at the interface by hand. The potentials have no explicit long-range electrostatics. PET-MAD's energies favour large dipoles more than r²SCAN's do, so it probably exaggerates differences between layers. The slab's free faces can set its gap. The melt's height is fixed by an assumed volume for each oxide, which the added thickness mostly repeats.", "note": "This is one small glass. Its step scatters from glass to glass by 0.6 to 1.2 V, depending on the layer, so only the mean of many is a prediction. A state's shares are as the DFT code divides it among the atoms, and another division would give other shares.", "zero_of_the_shifts": "The blank only adds HfO₂ to HfO₂, which should shift nothing, yet its vacuum step lies 0.26 ± 0.05 V from that of the stack with no layer, for an unknown cause. So the zero of these shifts is unsure by about that much, and those from the blank were mostly more negative than the measured ones. This layer's mean shift is negative from the blank and positive from the stack with no layer, so the calculation doesn't show which way it moves a threshold.", "threshold_shift_of_all_cells_V": {"mean": -0.063, "standard_error": 0.073, "cells": 124, "mean_from_the_stack_with_no_layer": 0.216}, "r2SCAN": {"vacuum_step_hafnia_less_silica_eV": -0.96, "slab_gap_eV": 1.364, "highest_filled_state_shares": {"O": 0.95, "Si": 0.0, "Hf": 0.05, "V": 0.0, "Ga": 0.0}, "lowest_empty_state_shares": {"O": 0.28, "Si": 0.01, "Hf": 0.02, "V": 0.7, "Ga": 0.0}, "threshold_shift_V": -0.666, "largest_force_left_eV_per_angstrom": 0.118, "dopants": {"Ga": {"effective_coordination_number": 4.28, "oxygen_bond_angstrom": 1.877, "share_of_its_oxygens_on_Si": 0.5, "share_of_its_oxygens_on_Hf": 0.38}, "V": {"effective_coordination_number": 3.82, "oxygen_bond_angstrom": 1.706, "share_of_its_oxygens_on_Si": 0.4, "share_of_its_oxygens_on_Hf": 0.33}}, "Si_O_Si_bridges": 40, "oxygens_on_one_Si": 16, "O_O_bonds": 0}, "structure_from_the_learned_potentials": {"cell_angstrom": [10.5, 10.5, 29.0], "elements": "O Si O O O O O O O O O O O Si Si Si O O Si Si O O O O Si Si O Si Si O Si O Si O O O O Si O Si Si O O O Si O O O O O Si O O O O O O O Si O Si O Si O O Si Si Si Si O O O O Hf O O O Hf O O O Hf O O Hf O O Hf Hf O O Hf O O O O Hf O O O O Hf Hf O Hf O Hf Hf O Hf O O O Hf O O Hf O O Hf O O O Hf Hf O Hf O O O O Hf Hf O O Hf O O O O O Hf O O O O O O O V O O O O V O O O V Ga O V Ga O Ga O Ga O", "tags": "100110001110111100110010000011100110110001111101011010011110000111001100121121222111221122211111122121222221211212221121221121112212211221112221111111111111111111111111", "positions_angstrom": [[7.435, 6.911, 15.342], [8.002, 7.991, 5.897], [7.133, 3.147, 7.268], [7.986, 6.553, 9.33], [1.116, 5.837, 10.289], [8.863, 3.274, 5.36], [6.727, 7.056, 5.51], [1.797, 2.548, 8.347], [9.066, 9.691, 18.432], [9.46, 5.224, 14.224], [1.52, 4.243, 15.074], [3.029, 1.208, 6.433], [0.573, 9.001, 11.223], [4.902, 9.402, 14.846], [0.295, 4.68, 11.056], [9.132, 6.331, 12.968], [7.755, 9.486, 5.236], [6.931, 1.698, 5.011], [4.924, 5.1, 11.347], [4.151, 10.396, 11.873], [6.109, 5.636, 7.643], [7.339, 0.576, 7.372], [9.229, 0.31, 11.56], [2.779, 5.827, 8.249], [5.842, 5.8, 6.056], [6.678, 1.872, 8.139], [9.803, 2.257, 7.816], [6.895, 0.259, 5.813], [4.334, 8.739, 9.29], [0.021, 3.38, 10.13], [10.383, 10.43, 17.892], [10.271, 7.116, 8.028], [10.006, 3.238, 6.498], [2.547, 10.446, 11.784], [5.49, 3.644, 11.685], [5.298, 10.439, 5.815], [5.961, 5.61, 10.272], [6.108, 2.205, 11.274], [10.113, 4.796, 6.943], [2.876, 5.554, 6.649], [8.895, 7.682, 8.687], [6.811, 2.091, 9.768], [4.854, 6.053, 12.659], [4.806, 1.291, 11.465], [10.082, 9.988, 10.458], [0.87, 4.028, 12.472], [8.03, 8.326, 7.482], [3.459, 5.238, 10.704], [1.516, 6.285, 6.064], [4.715, 9.411, 10.711], [1.682, 9.187, 12.382], [4.183, 9.732, 7.981], [7.191, 1.809, 12.428], [0.881, 2.665, 5.848], [4.234, 6.1, 5.926], [9.168, 8.969, 9.615], [9.664, 7.74, 13.414], [3.029, 7.817, 9.652], [2.593, 6.251, 9.767], [3.01, 3.944, 6.456], [10.464, 6.344, 6.604], [6.355, 4.455, 5.241], [4.367, 0.51, 7.019], [6.046, 9.894, 17.994], [0.302, 0.689, 9.617], [6.4, 6.436, 9.003], [2.219, 2.569, 6.767], [7.271, 3.165, 5.655], [0.363, 2.2, 9.048], [5.604, 7.823, 8.903], [9.401, 7.14, 5.598], [5.075, 1.674, 7.921], [5.529, 1.92, 18.106], [9.173, 10.09, 23.561], [7.462, 6.954, 20.302], [0.42, 7.251, 20.274], [5.672, 8.626, 22.167], [9.416, 5.933, 19.926], [2.172, 0.849, 21.981], [2.173, 3.375, 22.169], [7.423, 0.883, 23.936], [5.72, 0.586, 19.865], [2.406, 2.218, 18.327], [3.963, 9.256, 16.173], [7.422, 7.508, 22.457], [3.921, 6.134, 23.928], [4.602, 4.287, 16.82], [1.695, 6.004, 16.51], [2.173, 10.092, 23.562], [3.924, 8.942, 23.988], [9.171, 0.844, 21.978], [4.035, 3.419, 18.651], [7.233, 1.977, 20.196], [6.996, 9.632, 20.333], [10.242, 1.595, 17.674], [7.468, 4.293, 16.633], [7.476, 8.59, 18.809], [3.923, 0.884, 23.932], [2.173, 8.624, 22.17], [4.034, 2.028, 20.315], [5.673, 6.1, 21.976], [0.607, 3.332, 18.6], [3.922, 2.259, 22.461], [9.172, 3.37, 22.172], [5.673, 4.843, 23.557], [7.42, 3.694, 23.987], [3.921, 7.51, 22.459], [7.502, 2.957, 18.505], [7.422, 8.942, 23.984], [8.968, 5.896, 16.443], [8.729, 6.824, 18.153], [0.424, 3.691, 23.987], [6.114, 4.337, 19.064], [5.674, 10.093, 23.561], [9.174, 8.621, 22.169], [0.42, 6.132, 23.937], [4.086, 8.607, 18.087], [6.012, 4.895, 14.437], [9.176, 6.093, 21.976], [2.241, 0.87, 19.851], [2.167, 6.098, 21.978], [3.923, 3.693, 23.987], [9.026, 4.044, 19.091], [2.204, 6.15, 19.799], [0.422, 7.504, 22.462], [9.528, 5.537, 11.621], [5.55, 6.065, 19.906], [5.131, 7.813, 14.346], [0.423, 8.941, 23.989], [7.422, 6.135, 23.928], [8.863, 10.479, 14.345], [2.172, 4.842, 23.56], [7.421, 2.256, 22.462], [10.456, 4.756, 17.024], [1.206, 10.08, 18.721], [0.423, 2.256, 22.461], [5.672, 3.376, 22.166], [7.874, 1.554, 16.879], [2.898, 6.431, 15.096], [0.661, 2.109, 20.264], [5.675, 0.85, 21.98], [9.173, 4.841, 23.561], [0.42, 0.881, 23.933], [5.739, 2.321, 15.407], [3.869, 10.058, 19.447], [7.491, 6.472, 12.761], [0.653, 4.804, 20.02], [7.078, 9.522, 12.492], [2.262, 4.708, 18.082], [6.403, 6.546, 14.075], [3.903, 7.368, 20.27], [2.491, 7.267, 17.971], [2.519, 7.793, 12.351], [1.206, 9.517, 13.874], [0.252, 3.903, 14.121], [4.361, 10.01, 13.448], [6.25, 10.141, 15.246], [5.683, 7.37, 18.318], [8.016, 0.258, 12.809], [10.346, 8.805, 14.816], [10.028, 2.48, 14.664], [5.912, 3.893, 15.847], [9.336, 1.147, 15.784], [3.838, 4.855, 20.04], [6.208, 0.787, 16.651], [10.395, 10.089, 16.26], [3.512, 6.965, 13.535], [0.056, 7.19, 15.952]]}, "structure_after_r2SCAN": {"cell_angstrom": [10.5, 10.5, 29.0], "elements": "O Si O O O O O O O O O O O Si Si Si O O Si Si O O O O Si Si O Si Si O Si O Si O O O O Si O Si Si O O O Si O O O O O Si O O O O O O O Si O Si O Si O O Si Si Si Si O O O O Hf O O O Hf O O O Hf O O Hf O O Hf Hf O O Hf O O O O Hf O O O O Hf Hf O Hf O Hf Hf O Hf O O O Hf O O Hf O O Hf O O O Hf Hf O Hf O O O O Hf Hf O O Hf O O O O O Hf O O O O O O O V O O O O V O O O V Ga O V Ga O Ga O Ga O", "tags": "100110001110111100110010000011100110110001111101011010011110000111001100121121222111221122211111122121222221211212221121221121112212211221112221111111111111111111111111", "positions_angstrom": [[7.585, 6.901, 15.296], [8.002, 7.991, 5.897], [7.133, 3.147, 7.268], [8.014, 6.532, 9.317], [1.19, 5.819, 10.296], [8.863, 3.274, 5.36], [6.727, 7.056, 5.51], [1.797, 2.548, 8.347], [9.287, 9.65, 18.375], [9.613, 5.167, 14.168], [1.728, 4.271, 14.979], [3.029, 1.208, 6.433], [0.665, 8.97, 11.151], [5.051, 9.443, 14.772], [0.364, 4.649, 11.025], [9.252, 6.282, 12.932], [7.755, 9.486, 5.236], [6.931, 1.698, 5.011], [5.003, 5.082, 11.348], [4.211, 10.427, 11.823], [6.109, 5.636, 7.643], [7.339, 0.576, 7.372], [9.327, 0.274, 11.592], [2.779, 5.827, 8.249], [5.842, 5.8, 6.056], [6.678, 1.872, 8.139], [9.803, 2.257, 7.816], [6.895, 0.259, 5.813], [4.394, 8.742, 9.278], [0.039, 3.357, 10.116], [10.603, 10.378, 17.826], [10.271, 7.116, 8.028], [10.006, 3.238, 6.498], [2.612, 10.446, 11.724], [5.614, 3.649, 11.714], [5.298, 10.439, 5.815], [5.998, 5.586, 10.24], [6.166, 2.195, 11.268], [10.113, 4.796, 6.943], [2.876, 5.554, 6.649], [8.895, 7.682, 8.687], [6.848, 2.088, 9.759], [4.97, 6.071, 12.628], [4.816, 1.341, 11.407], [10.128, 9.961, 10.445], [0.988, 4.011, 12.423], [8.03, 8.326, 7.482], [3.528, 5.199, 10.711], [1.516, 6.285, 6.064], [4.801, 9.44, 10.679], [1.767, 9.174, 12.314], [4.183, 9.732, 7.981], [7.226, 1.709, 12.406], [0.881, 2.665, 5.848], [4.234, 6.1, 5.926], [9.171, 8.958, 9.631], [9.805, 7.684, 13.38], [3.124, 7.788, 9.669], [2.668, 6.226, 9.78], [3.01, 3.944, 6.456], [10.464, 6.344, 6.604], [6.355, 4.455, 5.241], [4.367, 0.51, 7.019], [6.28, 9.864, 17.891], [0.318, 0.665, 9.585], [6.431, 6.433, 8.992], [2.219, 2.569, 6.767], [7.271, 3.165, 5.655], [0.37, 2.18, 9.035], [5.67, 7.839, 8.893], [9.401, 7.14, 5.598], [5.075, 1.674, 7.921], [5.734, 1.89, 18.028], [9.386, 10.031, 23.477], [7.671, 6.915, 20.219], [0.633, 7.202, 20.178], [5.886, 8.568, 22.084], [9.623, 5.893, 19.853], [2.386, 0.791, 21.897], [2.387, 3.316, 22.085], [7.637, 0.825, 23.853], [5.938, 0.544, 19.792], [2.617, 2.177, 18.248], [4.151, 9.274, 16.116], [7.636, 7.449, 22.373], [4.135, 6.076, 23.845], [4.789, 4.288, 16.757], [1.889, 5.982, 16.453], [2.387, 10.033, 23.478], [4.138, 8.883, 23.905], [9.384, 0.785, 21.894], [4.238, 3.384, 18.576], [7.444, 1.935, 20.11], [7.197, 9.577, 20.25], [10.47, 1.54, 17.587], [7.644, 4.275, 16.566], [7.685, 8.555, 18.727], [4.137, 0.825, 23.848], [2.387, 8.566, 22.086], [4.244, 1.989, 20.233], [5.887, 6.042, 21.892], [0.819, 3.289, 18.524], [4.136, 2.2, 22.378], [9.386, 3.311, 22.089], [5.887, 4.785, 23.474], [7.633, 3.635, 23.903], [4.135, 7.452, 22.375], [7.708, 2.926, 18.438], [7.635, 8.883, 23.9], [9.16, 5.856, 16.381], [8.93, 6.789, 18.075], [0.638, 3.632, 23.903], [6.326, 4.299, 18.998], [5.887, 10.034, 23.477], [9.388, 8.562, 22.085], [0.634, 6.073, 23.853], [4.289, 8.566, 18.021], [6.156, 4.904, 14.372], [9.39, 6.035, 21.892], [2.462, 0.828, 19.77], [2.381, 6.04, 21.895], [4.137, 3.635, 23.903], [9.225, 4.016, 19.005], [2.412, 6.107, 19.722], [0.636, 7.446, 22.379], [9.593, 5.488, 11.579], [5.767, 6.03, 19.823], [5.301, 7.863, 14.262], [0.637, 8.882, 23.905], [7.636, 6.076, 23.845], [8.989, 10.445, 14.329], [2.386, 4.784, 23.476], [7.635, 2.198, 22.379], [10.642, 4.705, 16.929], [1.438, 10.036, 18.64], [0.637, 2.197, 22.377], [5.886, 3.317, 22.083], [8.08, 1.528, 16.822], [3.111, 6.482, 15.092], [0.875, 2.057, 20.169], [5.889, 0.791, 21.896], [9.387, 4.783, 23.477], [0.634, 0.823, 23.849], [5.943, 2.323, 15.341], [4.095, 10.024, 19.366], [7.618, 6.46, 12.726], [0.86, 4.758, 19.938], [7.214, 9.421, 12.482], [2.458, 4.668, 18.004], [6.538, 6.56, 14.038], [4.117, 7.329, 20.181], [2.693, 7.24, 17.904], [2.624, 7.796, 12.321], [1.295, 9.527, 13.798], [0.432, 3.872, 14.084], [4.455, 10.046, 13.393], [6.408, 10.188, 15.124], [5.881, 7.332, 18.228], [8.096, 0.194, 12.822], [10.502, 8.749, 14.771], [10.236, 2.44, 14.632], [6.098, 3.893, 15.783], [9.549, 1.098, 15.751], [4.052, 4.822, 19.954], [6.412, 0.772, 16.578], [10.597, 10.024, 16.201], [3.649, 6.998, 13.497], [0.232, 7.146, 15.887]]}, "run_times": ["melt and quench of 2 cells with the learned potential PET-MAD, 64 runs (168 atoms): 2,579 to 6,578 s each on 4 vCPUs (AMD EPYC, Intel Xeon).", "r²SCAN relaxation, 128 runs (168 atoms): 126 to 1,663 s each on 16 vCPUs (AMD EPYC, Intel Xeon).", "HSE06 single point, 4 runs (168 atoms): 616 to 1,709 s each on 16 vCPUs (AMD EPYC, Intel Xeon)."]}